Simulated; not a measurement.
{"formula": "LaY5Rh6", "space_group": "Immm", "property": "orbital make-up of the electronic states", "method": {"name": "r²SCAN, with Löwdin's projections of the states", "program": "our DFT code", "known_error": "In our tests on 61 crystals, our DFT code and VASP agreed within 0.05 eV on a centre and 1 point on a share nine times in ten, but another choice of orbitals often changes a share by 10 to 60% of itself, and typically moves a centre by 0.1 eV, or by 0.3 for an early metal's d and 0.7 for a metal's p."}, "notes": ["Our DFT code projects the states on free atoms' orbitals, made orthogonal by Löwdin's method, and our own script averages over energy, so counts and shares are approximate.", "A shell's centre is the mean energy of the middle 80% of its filled states, over all its element's atoms, and its marks are the means around their 10% and 90% points. Its count includes its share of the bonds, so a formally empty shell has one too.", "Energies are from the Fermi level, and states are counted down to −12 eV, or −17 for La 5d and Y 4d. A shell may have gaps between its marks, so its centre is a mean and needn't be a level. Weight in a distant band can pull a mark far out, and the centre too.", "Densities of states are of both spins, and are converged to about 5%, except beside narrow peaks and in dips. Those at the Fermi level are averaged over about 0.1 eV, so beside a steep edge they take in its tail.", "The rest of the states lies in shells that aren't named, such as most elements' outer s, or in no orbital, as between the atoms. Most metals' empty p shells aren't projected on, so their neighbours' counts and shares take in part of that weight.", "The d shells of La and Y are wide enough to take in part of the neighbours' states, so their weight in the filled states and at the Fermi level can be too high.", "The f shell of La is empty in the free atom, so its count is mixed in from other states, and its weight in the filled states and at the Fermi level depends much on the projection."], "structure": {"cell": {"a": 4.86, "b": 6.918, "c": 14.592}, "sites": [["La", "2a", 0, 0, 0], ["Y", "2d", 0.5, 0, 0.5], ["Y", "4i", 0, 0, 0.3338], ["Y", "4j", 0.5, 0, 0.17], ["Rh", "4h", 0, 0.2436, 0.5], ["Rh", "8l", 0, 0.2529, 0.1686]], "relaxed_in": "r²SCAN", "starting_structure": "a calculated one from the Alexandria database"}, "values": {"filled_shells": {"La 5d": {"electrons_per_atom": 2.3, "centre_eV": -2.65, "lower_mark_eV": -3.8, "upper_mark_eV": -0.8}, "La 4f": {"electrons_per_atom": 0.2, "centre_eV": -2.07, "lower_mark_eV": -3.2, "upper_mark_eV": -0.7}, "Y 4d": {"electrons_per_atom": 1.9, "centre_eV": -2.5, "lower_mark_eV": -3.7, "upper_mark_eV": -0.7}, "Rh 4d": {"electrons_per_atom": 8.4, "centre_eV": -2.4, "lower_mark_eV": -3.4, "upper_mark_eV": -1.4}}, "states_at_the_fermi_level_per_eV_per_atom": 0.51, "mean_states_per_eV_per_atom_in_ranges_from_the_fermi_level": {"−1.5 to 0 eV": 0.54, "−0.3 to 0 eV": 0.44, "0 to 0.3 eV": 0.49, "0 to 1.5 eV": 0.64}, "shares_at_the_fermi_level_percent": {"Rh 4d": 50, "Y 4d": 27, "La 5d": 6, "La 4f": 1, "the rest": 17}, "states_at_the_fermi_level_per_eV_per_atom_of_its_element": {"La 5d": 0.34, "La 4f": 0.035, "Y 4d": 0.33, "Rh 4d": 0.51}}, "ground_state": {"method": "r²SCAN", "program": "our DFT code", "energy_above_hull_meV_per_atom": 41, "magnetic_order": "none"}, "notes_on_the_results": {"notes": ["Within 1.5 eV of the Fermi level the density of states, per eV and atom and averaged over about 0.1 eV, is highest (1.06) at the lower end of that range. Within 1.5 eV of the Fermi level it is lowest (0.39) at −0.60 eV."]}, "run_times": {"this_property": ["Our DFT code, r²SCAN single point with density of states (12 atoms, 8×8×8 k-mesh, 14×14×14 k-mesh for the density of states): 67 s on 16 vCPUs (AMD EPYC)."]}}